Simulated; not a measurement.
{"formula": "Ca8N4S", "space_group": "F-43m", "property": "effective masses", "method": {"name": "r²SCAN without spin–orbit coupling or phonons, as the bare bands' conductivity masses, averaged over each edge's carriers at 300 K", "program": "The DFT code and BoltzTraP2 26.3.1", "known_error": "In our tests against HSE06 with spin–orbit coupling, r²SCAN's mean masses were 8% off for the electrons of 12 semiconductors and 13% off for the holes of nine, which were mostly too light."}, "notes": ["The distance to the next band is the least at one k-point, among the states within 0.1 eV of the edge."], "structure": {"cell": {"a": 10.53}, "sites": [["Ca", "16e", 0.1445, 0.1445, 0.1445], ["Ca", "16e", 0.6082, 0.6082, 0.6082], ["N", "16e", 0.376, 0.376, 0.376], ["S", "4a", 0, 0, 0]], "relaxed_in": "r²SCAN", "starting_structure": "a calculated one from the Alexandria database"}, "values": {"electron_mass_mₑ": 1.7, "electron_density_of_states_mass_mₑ": 4.0, "effective_density_of_conduction_states_at_300_K_per_cm3": 2e+20, "conduction_bottom_at": "L", "distance_to_the_next_conduction_band_eV": 0.47, "hole_mass_mₑ": 2.6, "hole_density_of_states_mass_mₑ": 9.0, "effective_density_of_valence_states_at_300_K_per_cm3": 6.8e+20, "valence_top_at": "L", "distance_to_the_next_valence_band_eV": 1.23}, "ground_state": {"method": "r²SCAN", "program": "dft", "energy_above_hull_meV_per_atom": 55, "magnetic_order": "none"}, "notes_on_the_results": {"notes": ["The remaining notes are on the crystal's structure and ground state.", "At its size, the gap in r²SCAN is typically 20 to 40% too narrow, by our tests, and can be under half the real one."]}, "run_times": {"this_property": ["r²SCAN single point with band energies (13 atoms, 3×3×3 k-mesh, bands at 16 k-points): 11 s on 4 vCPUs (AMD EPYC).", "r²SCAN single point with band energies, 4 runs (13 atoms, 3×3×3 k-mesh): from 12 s (bands at 88 k-points) to 24 s (bands at 320 k-points) on 16 vCPUs (AMD EPYC), summing to 78 s.", "BoltzTraP2, band interpolation and Boltzmann transport (13 atoms, 3 bands, 277 irreducible k-points): 5 s on 4 vCPUs (AMD EPYC).", "Together these used 22 vCPU-minutes."]}}